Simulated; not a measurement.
{"formula": "AgPdO2", "space_group": "I4_122", "property": "effective masses", "method": {"name": "r²SCAN without spin–orbit coupling or phonons, as the bare bands' conductivity masses, averaged over each edge's carriers at 300 K", "program": "The DFT code and BoltzTraP2 26.3.1", "known_error": "Our tests don't cover masses that fail their checks, or that are from a gap under 0.1 eV."}, "notes": ["The remaining notes are on the crystal's structure and ground state.", "r²SCAN can choose the wrong magnetic order, or give one to a crystal that really has none."], "caution": "Some of these results are doubtful; see the notes after them.", "values": {"electron_mass_mₑ": null, "hole_mass_mₑ": null}, "structure": {"cell": {"a": 4.451, "c": 10.885}, "sites": [["Ag", "4a", 0, 0, 0], ["Pd", "4b", 0, 0, 0.5], ["O", "8f", 0.2721, 0.25, 0.125]], "relaxed_in": "r²SCAN", "starting_structure": "a calculated one from the Alexandria database"}, "ground_state": {"method": "r²SCAN", "program": "dft", "energy_above_hull_meV_per_atom": 68, "magnetic_order": "antiferromagnetic"}, "notes_on_the_results": {"notes": ["Carrier masses, by BoltzTraP2 on the DFT code's bands in r²SCAN without spin–orbit coupling, whose gap is 0.07 eV. They are averaged over the carriers in all of a band edge's valleys at 300 K, with one relaxation time, and over magnetic domains. The figures in these notes are only a guide, and aren't given as values.", "Electrons: 2.07 mₑ in the ab plane and 1.36 along c, with a harmonic mean of 1.77. Their density-of-states mass, with all bands and valleys, is 4.04 mₑ. At the edge's own wavevector, the next band of its spin lies 0.31 eV higher. Among the states within 0.1 eV of the edge, that vertical distance falls to about 0.08 eV.", "Holes: 3.45 mₑ in the ab plane and 2.47 along c, with a harmonic mean of 3.05. Their density-of-states mass, with all bands and valleys, is 6.83 mₑ. At the edge's own wavevector, the next band of its spin lies 0.20 eV lower. Among the states within 0.1 eV of the edge, that vertical distance falls to about 0.01 eV.", "The magnetic cell is twice as large as the crystal's primitive cell. That folds the bands, so the next band can be the same one, brought from another wavevector.", "With a gap under 0.1 eV the masses are unsure, since a slight error in the levels could close it, or change a light mass greatly.", "The remaining notes are on the crystal's structure and ground state.", "The crystal lies 68 meV per atom above another structure of this formula, one from the Materials Project in space group P2/m.", "In its magnetic order, a distortion strains the crystal by up to 0.5% and shifts atoms by up to 0.02 Å, which is averaged out in the structure that is given.", "Without a U, the gap in r²SCAN of a compound with moments on an open d shell can be several times too narrow."]}, "run_times": {"this_property": ["r²SCAN single point with band energies, 7 runs (16 atoms, 512 k-points, spin-polarised): from 43 s (bands at 1 k-point) to 2.9 min (bands at 320 k-points) on 16 vCPUs (Intel Xeon), summing to 11 min.", "BoltzTraP2, band interpolation and Boltzmann transport (16 atoms, 10 bands, 577 irreducible k-points): 37 s on 4 vCPUs (Intel Xeon).", "Together these used 3.0 vCPU-hours."]}}